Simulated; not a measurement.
{"formula": "Ag4SbSe", "space_group": "P4/mmm", "property": "relaxed structure and formation energy", "method": {"name": "r²SCAN", "program": "dft", "known_error": "On compounds other than oxides and halides in our tests, it missed measured formation enthalpies by 0.06 eV per atom and volumes by 1.6% on average. Its competing phases and elements may have used any of our builds. Put on one zero, their energies agreed within 0.13 meV per atom in nine of ten, but about one magnetic run in fifty ended in another state."}, "notes": ["The values with spin–orbit coupling rest on a further run, with no atom moved. All the others leave it out.", "The hull is built from a list of measured and predicted phases of these elements, in the same method. Most of those were relaxed by a learned potential and then loosely by DFT, which in a few left the potential's cell as it was.", "In our tests the cohesive energies of 22 transition metals missed by 0.4 eV per atom on average, and a compound carries its elements' errors in proportion.", "The states at the Fermi level are averaged over about 0.1 eV.", "The formation energy is relative to fcc Ag, rhombohedral Sb and trigonal Se.", "Our list of phases has no other structure of this formula, so none was compared."], "values": {"formation_energy_eV_per_atom": 0.006, "energy_above_hull_meV_per_atom": 87, "cohesive_energy_eV_per_atom": 2.75, "band_gap_eV": 0.0, "states_at_fermi_level_per_eV_per_atom": 0.17, "unenhanced_sommerfeld_coefficient_mJ_per_K2_per_mol_of_atoms": 0.39, "density_g_per_cm3": 7.84, "volume_Å3_per_atom": 22.31, "magnetic_order": "none", "formation_energy_with_spin_orbit_eV_per_atom": 0.009, "band_gap_with_spin_orbit_eV": 0.0, "states_at_fermi_level_with_spin_orbit_per_eV_per_atom": 0.17, "dimensions_of_bonding": 3, "is_polar": false, "nearest_neighbours_Å": {"Ag–Se": 2.8, "Ag–Sb": 2.84}, "neighbours": {"Ag": "2 Se at 2.80 Å, 2 Sb at 2.84 Å and 4 Ag at 3.00 Å", "Sb": "8 Ag at 2.84 Å [distorted cube]", "Se": "8 Ag at 2.80 Å [SeAg₈ cube]"}, "lowest_mixture_of_other_formulas": [{"formula": "Ag", "share_of_atoms": 0.583}, {"formula": "AgSbSe2", "space_group": "C2/c", "share_of_atoms": 0.333, "formation_energy_eV_per_atom": -0.242, "structure_is_by_analogy": true}, {"formula": "Sb", "share_of_atoms": 0.083}], "energy_above_that_mixture_meV_per_atom": 87}, "structure": {"cell": {"a": 4.247, "c": 7.42}, "sites": [["Ag", "4i", 0, 0.5, 0.2544], ["Sb", "1a", 0, 0, 0], ["Se", "1d", 0.5, 0.5, 0.5]], "relaxed_in": "r²SCAN", "before_relaxation": {"source": "a calculated one from the Alexandria database", "space_group": "P4/mmm", "cell": {"a": 4.487, "c": 6.88}, "sites": [["Ag", "4i", 0, 0.5, 0.2537], ["Sb", "1a", 0, 0, 0], ["Se", "1d", 0.5, 0.5, 0.5]]}}, "notes_on_the_results": {"notes": ["DFT reaches this structure both by itself and after a learned potential has taken the relaxation's first steps. No distortion of lower symmetry was looked for, except any that an order of spins or orbitals brings, so the crystal may be unstable against one.", "No lower state came from starting with parallel spins."]}, "run_times": {"relaxation_and_ground_state": ["The learned potential PET-MAD, first guess at the structure, which DFT may not use (6 atoms): 16 s on 4 vCPUs (AMD EPYC).", "r²SCAN single point, 6 runs (6 atoms): from 8 s (294 k-points, light settings) to 36 s (640 k-points) on 4 vCPUs (Intel Xeon), summing to 1.9 min.", "r²SCAN relaxation, 4 runs (6 atoms): from 10 s (128 k-points, 2 steps) to 23 s (294 k-points, 7 steps) on 4 vCPUs (Intel Xeon), summing to 72 s.", "r²SCAN single point with band energies (6 atoms, 384 k-points, bands at 165 k-points): 18 s on 4 vCPUs (Intel Xeon).", "r²SCAN single point with density of states (6 atoms, 128 k-points, 1,024-point k-mesh for the density of states): 17 s on 4 vCPUs (Intel Xeon).", "r²SCAN+SOC single point with density of states (6 atoms, 128 k-points, 1,024-point k-mesh for the density of states): 16 s on 16 vCPUs (Intel Xeon).", "Together these used 20 vCPU-minutes."]}}